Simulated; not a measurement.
{"material": "amorphous Al₀.₈Ta₀.₂O₁.₇ on monolayer WS₂", "family": "amorphous insulators on monolayer channels", "design": {"channel": "WS2", "host": "Al", "guest": "Ta", "share": 0.2, "nitrogen": 0}, "what": "one cell of amorphous Al₀.₈Ta₀.₂O₁.₇", "formula": "Al35Ta9O75", "method": "Quenched from the melt with the learned potential PET-MAD, which also gave the vibrations, and relaxed with its cell in r²SCAN (our DFT code). The gap with vibrations is from one snapshot, so its difference from the gap at rest is noisy. A gap is at Γ. It passes over one filled level for every 20 anions, and up to as many empty ones that are spread over fewer than ten atoms. The number of empty levels that are passed over is 3 in r²SCAN, 2 in HSE06, and in dielectric-dependent PBE0 2 at rest and 2 in the snapshot. So those four gaps may not all end on the same level. With 2 empty levels passed over in each, and the same filled ones, the gaps would be 4.55, 5.71, 7.51 and 7.13 eV. Our DFT code is version 0.2.0, and VASP is version 6.6.1, in our patched build r10. PET-MAD gives forces in two ways, as the gradient of its energy and by a quicker direct prediction, which needn't agree with it. This cell was quenched with the gradient, and the glasses in the method's own check against measurements with the direct forces. The optical permittivity is from r²SCAN in VASP.", "check_against_measurements": {"summary": "This method failed its check, against 20 barriers for holes by photoemission on MoS₂ and WS₂ of one or more layers. A change of insulator was 1.31 eV off (root mean square), where 0.5 was allowed and predicting no change gives 1.28. The values were 1.0 eV off, and the worst, one each of TiO₂ and ZnO, 2.5 eV. Three changes of channel on silica were 0.95 eV off, against 0.57. Six conduction edges by internal photoemission were from 0.4 eV too low to 1.4 eV too high. These figures are from before hydrogen was tethered to the anions in the melt. The channel's gap, which the barrier for electrons subtracts, is unchecked, as are the density, the permittivity and the bonds.", "properties": {}}, "caveats": ["By our own rule, a cell is partly crystallised if its cations' strongest Bragg peak is over half a perfect crystal's. Glassy ones have 0.15 to 0.4 of it, and some lie between.", "The hybrid's gaps of these glasses can miss those of real films by about 2 eV either way. Silica's is 9.9 eV against a measured 8.9 (Afanas'ev and Stesmans, 2000)."], "quench_ps": 13.8, "partly_crystallised": false, "density_g_cm3": 4.046, "optical_permittivity_zz": 2.835, "gap_ev": {"r2scan": 4.622, "hse06": 5.71, "dielectric_dependent_pbe0": 7.51, "dielectric_dependent_pbe0_with_vibrations": 7.134}, "cations": {"Al": {"anions_around": 4.371, "median_bond_angstrom": 1.793}, "Ta": {"anions_around": 5.222, "median_bond_angstrom": 1.92}}, "largest_force_left_ev_angstrom": 0.058, "structure_from_learned_potential": {"lattice_angstrom": [[11.58, 0.0, 0.0], [0.0, 11.58, 0.0], [0.0, 0.0, 11.58]], "sites_fractional": [["Al", 0.7811, 0.3505, 0.8848], ["O", 0.9726, 0.2189, 0.58], ["Al", 0.0672, 0.486, 0.5537], ["O", 0.3863, 0.6187, 0.7105], ["O", 0.6427, 0.6637, 0.6859], ["O", 0.4567, 0.2123, 0.9004], ["O", 0.0536, 0.4165, 0.1122], ["Al", 0.5072, 0.704, 0.738], ["O", 0.2769, 0.3351, 0.0491], ["Al", 0.8263, 0.1275, 0.8106], ["O", 0.7132, 0.1987, 0.8933], ["O", 0.6735, 0.4473, 0.8234], ["O", 0.5443, 0.0651, 0.054], ["O", 0.0381, 0.7146, 0.2939], ["Ta", 0.9295, 0.0373, 0.0631], ["O", 0.8901, 0.0156, 0.8895], ["O", 0.8791, 0.7348, 0.8338], ["O", 0.079, 0.3307, 0.8795], ["O", 0.1811, 0.0113, 0.591], ["O", 0.6249, 0.9749, 0.5683], ["O", 0.3518, 0.9531, 0.9536], ["O", 0.8929, 0.4669, 0.9028], ["O", 0.8062, 0.3491, 0.0423], ["O", 0.2309, 0.9888, 0.2896], ["O", 0.5407, 0.0305, 0.8243], ["Al", 0.1994, 0.1114, 0.7112], ["Ta", 0.6656, 0.3718, 0.4253], ["O", 0.7069, 0.748, 0.1638], ["Al", 0.9498, 0.9781, 0.3723], ["Al", 0.3862, 0.0774, 0.8522], ["Ta", 0.1253, 0.2299, 0.4898], ["O", 0.3223, 0.4149, 0.3041], ["Al", 0.1058, 0.175, 0.922], ["O", 0.021, 0.4179, 0.6817], ["O", 0.2826, 0.6549, 0.9309], ["O", 0.9728, 0.1983, 0.0177], ["Al", 0.7009, 0.523, 0.6877], ["Al", 0.1414, 0.4596, 0.7718], ["O", 0.1876, 0.5355, 0.6303], ["O", 0.4498, 0.4417, 0.9346], ["O", 0.9109, 0.8665, 0.0286], ["Al", 0.3422, 0.8995, 0.3154], ["Al", 0.5847, 0.137, 0.9247], ["O", 0.0282, 0.8714, 0.46], ["Al", 0.7283, 0.781, 0.3137], ["O", 0.5118, 0.5904, 0.2704], ["O", 0.7914, 0.0856, 0.6718], ["O", 0.0689, 0.6618, 0.0541], ["Al", 0.7613, 0.8633, 0.0709], ["O", 0.3391, 0.0366, 0.7148], ["Al", 0.7827, 0.9433, 0.5972], ["O", 0.9971, 0.0231, 0.2174], ["O", 0.2286, 0.5614, 0.202], ["O", 0.0944, 0.3814, 0.4457], ["Al", 0.2827, 0.647, 0.6048], ["Al", 0.5847, 0.9392, 0.7117], ["Al", 0.3687, 0.5581, 0.8589], ["Al", 0.9576, 0.871, 0.8518], ["Al", 0.1987, 0.9203, 0.9875], ["Al", 0.3792, 0.2837, 0.3606], ["O", 0.6011, 0.8263, 0.3685], ["O", 0.1758, 0.2497, 0.6472], ["Al", 0.3483, 0.3226, 0.9116], ["Al", 0.0138, 0.2696, 0.7242], ["Al", 0.1406, 0.6869, 0.9212], ["O", 0.4656, 0.8439, 0.691], ["O", 0.0762, 0.5901, 0.8256], ["O", 0.3057, 0.7457, 0.2945], ["O", 0.8298, 0.7944, 0.561], ["O", 0.722, 0.8758, 0.7335], ["O", 0.2804, 0.4295, 0.8204], ["O", 0.9879, 0.8914, 0.7026], ["O", 0.2142, 0.8384, 0.111], ["O", 0.7557, 0.25, 0.4663], ["O", 0.1112, 0.836, 0.8932], ["O", 0.3522, 0.6039, 0.4738], ["O", 0.6214, 0.2622, 0.1675], ["O", 0.1576, 0.2361, 0.2326], ["O", 0.8387, 0.5812, 0.6934], ["Al", 0.5876, 0.6483, 0.149], ["O", 0.7791, 0.0155, 0.1166], ["Ta", 0.4801, 0.8895, 0.0526], ["Ta", 0.5408, 0.1302, 0.2083], ["Ta", 0.196, 0.3801, 0.1738], ["O", 0.2559, 0.1715, 0.8671], ["O", 0.1138, 0.042, 0.0097], ["Ta", 0.3604, 0.5881, 0.3182], ["Ta", 0.9271, 0.7283, 0.4286], ["O", 0.8475, 0.0238, 0.4764], ["O", 0.6349, 0.5196, 0.0735], ["O", 0.4017, 0.9279, 0.4607], ["O", 0.8734, 0.2709, 0.7888], ["O", 0.7953, 0.6572, 0.3719], ["O", 0.6291, 0.8723, 0.9932], ["O", 0.4505, 0.9436, 0.2056], ["O", 0.0598, 0.127, 0.7822], ["O", 0.7232, 0.4315, 0.2873], ["Al", 0.9245, 0.5861, 0.8186], ["Al", 0.7034, 0.3904, 0.1431], ["O", 0.515, 0.3223, 0.4126], ["O", 0.8564, 0.8627, 0.3214], ["Ta", 0.1483, 0.7085, 0.1814], ["O", 0.6674, 0.457, 0.5594], ["Al", 0.5801, 0.512, 0.9292], ["O", 0.2321, 0.7957, 0.6055], ["Al", 0.9674, 0.3636, 0.9983], ["Al", 0.5572, 0.949, 0.4368], ["Al", 0.842, 0.1571, 0.5459], ["Al", 0.0932, 0.8877, 0.5978], ["O", 0.4011, 0.1946, 0.2397], ["O", 0.4748, 0.7357, 0.0931], ["O", 0.9999, 0.6085, 0.5039], ["O", 0.5896, 0.0704, 0.3473], ["Al", 0.3307, 0.9223, 0.6051], ["O", 0.5195, 0.6396, 0.8768], ["O", 0.0513, 0.1098, 0.3986], ["Al", 0.131, 0.0899, 0.2657], ["Al", 0.7859, 0.7366, 0.7015], ["O", 0.2795, 0.214, 0.4448]]}, "structure_after_r2scan": {"lattice_angstrom": [[11.728, 0.117, 0.169], [0.117, 11.204, 0.084], [0.169, 0.084, 11.787]], "sites_fractional": [["Al", 0.7796, 0.3515, 0.8912], ["O", 0.969, 0.2302, 0.5845], ["Al", 0.077, 0.485, 0.5629], ["O", 0.3874, 0.6247, 0.7094], ["O", 0.6463, 0.6641, 0.684], ["O", 0.442, 0.2111, 0.8856], ["O", 0.057, 0.4122, 0.1064], ["Al", 0.5109, 0.7043, 0.7298], ["O", 0.2842, 0.3331, 0.0505], ["Al", 0.8271, 0.1223, 0.8131], ["O", 0.7062, 0.1946, 0.8925], ["O", 0.6731, 0.452, 0.8286], ["O", 0.5307, 0.0675, 0.0444], ["O", 0.0439, 0.7176, 0.2961], ["Ta", 0.923, 0.0287, 0.0678], ["O", 0.8875, 0.0008, 0.8914], ["O", 0.8897, 0.731, 0.8186], ["O", 0.0822, 0.329, 0.8796], ["O", 0.1562, 0.0446, 0.5815], ["O", 0.6273, 0.9846, 0.5617], ["O", 0.3525, 0.9443, 0.9439], ["O", 0.8922, 0.4673, 0.9027], ["O", 0.8033, 0.3503, 0.0448], ["O", 0.2257, 0.9856, 0.2957], ["O", 0.5336, 0.0294, 0.8139], ["Al", 0.1885, 0.1106, 0.7152], ["Ta", 0.6578, 0.3758, 0.427], ["O", 0.7023, 0.747, 0.1784], ["Al", 0.9444, 0.9846, 0.3711], ["Al", 0.378, 0.069, 0.8376], ["Ta", 0.1279, 0.2168, 0.4995], ["O", 0.3206, 0.4089, 0.3037], ["Al", 0.0951, 0.1668, 0.9197], ["O", 0.0166, 0.4335, 0.6954], ["O", 0.2811, 0.665, 0.9321], ["O", 0.9623, 0.1962, 0.0099], ["Al", 0.7013, 0.5173, 0.687], ["Al", 0.1499, 0.4499, 0.7774], ["O", 0.1954, 0.5293, 0.6387], ["O", 0.4557, 0.4546, 0.9403], ["O", 0.9023, 0.8601, 0.0546], ["Al", 0.3438, 0.9014, 0.3148], ["Al", 0.5734, 0.1371, 0.914], ["O", 0.0314, 0.8789, 0.4533], ["Al", 0.7358, 0.7701, 0.3239], ["O", 0.5105, 0.584, 0.2785], ["O", 0.7925, 0.0882, 0.674], ["O", 0.0744, 0.6644, 0.0628], ["Al", 0.7524, 0.8651, 0.0839], ["O", 0.3305, 0.03, 0.6993], ["Al", 0.7822, 0.9475, 0.5927], ["O", 0.9904, 0.0276, 0.2201], ["O", 0.2325, 0.5617, 0.2016], ["O", 0.1018, 0.3789, 0.4582], ["Al", 0.2846, 0.6452, 0.6051], ["Al", 0.5885, 0.9445, 0.7024], ["Al", 0.371, 0.5702, 0.8595], ["Al", 0.9664, 0.869, 0.8315], ["Al", 0.1989, 0.9211, 0.9805], ["Al", 0.3804, 0.2769, 0.3643], ["O", 0.61, 0.81, 0.3875], ["O", 0.1665, 0.2605, 0.6595], ["Al", 0.3609, 0.3383, 0.9209], ["Al", 0.0081, 0.2741, 0.7264], ["Al", 0.1376, 0.6837, 0.9266], ["O", 0.4739, 0.8466, 0.6763], ["O", 0.0826, 0.5846, 0.8334], ["O", 0.3062, 0.7458, 0.2939], ["O", 0.8356, 0.7963, 0.5619], ["O", 0.7212, 0.8771, 0.7274], ["O", 0.2885, 0.4344, 0.8275], ["O", 0.0037, 0.8919, 0.691], ["O", 0.2218, 0.8448, 0.1067], ["O", 0.754, 0.2551, 0.4674], ["O", 0.1071, 0.8374, 0.8935], ["O", 0.3482, 0.5998, 0.4741], ["O", 0.614, 0.2659, 0.1595], ["O", 0.1633, 0.2334, 0.2303], ["O", 0.8373, 0.5738, 0.6879], ["Al", 0.5857, 0.648, 0.1607], ["O", 0.7683, 0.0239, 0.1189], ["Ta", 0.4743, 0.8849, 0.0496], ["Ta", 0.5447, 0.1242, 0.1998], ["Ta", 0.1964, 0.381, 0.1705], ["O", 0.2391, 0.1365, 0.8603], ["O", 0.1039, 0.0373, 0.0154], ["Ta", 0.3585, 0.5818, 0.321], ["Ta", 0.9368, 0.729, 0.432], ["O", 0.8478, 0.0324, 0.4783], ["O", 0.6345, 0.5266, 0.0733], ["O", 0.4095, 0.9308, 0.4533], ["O", 0.8687, 0.2723, 0.7917], ["O", 0.8131, 0.6468, 0.3791], ["O", 0.6274, 0.8681, 0.0017], ["O", 0.4501, 0.9393, 0.202], ["O", 0.0453, 0.1245, 0.7837], ["O", 0.7133, 0.4335, 0.2859], ["Al", 0.9367, 0.5704, 0.7992], ["Al", 0.6998, 0.3929, 0.1439], ["O", 0.5124, 0.3179, 0.4161], ["O", 0.8545, 0.8638, 0.3294], ["Ta", 0.1536, 0.7152, 0.1826], ["O", 0.6565, 0.4588, 0.5618], ["Al", 0.5831, 0.5279, 0.9318], ["O", 0.2402, 0.8057, 0.595], ["Al", 0.9655, 0.3646, 0.9982], ["Al", 0.5656, 0.9465, 0.4332], ["Al", 0.8431, 0.1669, 0.5503], ["Al", 0.1008, 0.9, 0.5819], ["O", 0.4073, 0.1849, 0.2475], ["O", 0.4726, 0.7271, 0.0966], ["O", 0.02, 0.618, 0.5139], ["O", 0.6009, 0.059, 0.3322], ["Al", 0.3537, 0.9136, 0.5989], ["O", 0.5164, 0.6548, 0.8718], ["O", 0.0455, 0.1183, 0.3954], ["Al", 0.1245, 0.0884, 0.2656], ["Al", 0.7896, 0.7334, 0.6991], ["O", 0.2813, 0.2097, 0.4521]]}, "run_times": ["r²SCAN and HSE06 on the channel in our DFT code, 2 runs (3 to 12 atoms): 22 to 28 s each on 16 vCPUs (AMD EPYC, Intel Xeon).", "melt and quench of the film with PET-MAD, 16 runs (136 atoms): 1,854 to 2,427 s each on 4 vCPUs (AMD EPYC).", "relaxation of the sheet on the film with PET-MAD and D3, 16 runs (172 atoms): 475 to 859 s each on 4 vCPUs (AMD EPYC).", "r²SCAN+rVV10 relaxation of the stack in our DFT code, 16 runs (172 atoms): 51 to 138 s each on 16 vCPUs (AMD EPYC, Intel Xeon).", "melt, quench and vibrations of the glass with PET-MAD, on its energy's gradient, 6 runs (119 atoms): 4,141 to 4,448 s each on 4 vCPUs (AMD EPYC).", "r²SCAN relaxation of the glass in our DFT code, 6 runs (119 atoms): 109 to 292 s each on 16 vCPUs (AMD EPYC).", "levels of the glass in our DFT code, once with HSE06 and twice with dielectric-dependent PBE0, 6 runs (119 atoms): 168 to 453 s each on 16 vCPUs (AMD EPYC, Intel Xeon)."]}